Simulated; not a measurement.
{"formula": "CuPO4", "space_group": "P2_1/c", "property": "refractive index and optical absorption", "method": {"name": "r²SCAN by independent particles, moved to HSE06's gap, without excitons, local fields, phonons or spin–orbit coupling", "program": "dft"}, "notes": ["The onsets share the error of HSE06's gap. In our one test on a compound with trivalent Cu, Ag or Au, the mixed-valent AgO, HSE06's gap was a few tenths of an eV narrower than the measured one, though it often overstates other metals' gaps between d levels.", "Coordinates of k are in the reciprocal axes of the conventional cell."], "caution": "Some of these results are doubtful; see the notes after them.", "values": {"refractive_index_at_long_wavelengths": 2.56, "electronic_permittivity": 6.53, "refractive_index_at_589_nm": 3.59, "refractive_index_at_589_nm_by_polarisation": {"at 55° from a": 2.84, "along b": 3.69, "at 28° from c": 4.16}, "birefringence_at_long_wavelengths": 0.608, "birefringence_at_589_nm": 1.32, "abbe_number": null, "onset_of_direct_absorption_at_1_per_μm_eV": 1.83, "onset_above_band_gap_eV": 0.17, "onset_of_direct_absorption_at_10_per_μm_eV": 1.98, "direct_absorption_at_589_nm_per_μm": 12, "efficiency_of_an_ideal_solar_cell_0.5_μm_thick_by_direct_absorption_percent": 23.5}, "structure": {"cell": {"a": 4.644, "b": 8.533, "c": 7.673, "beta": 117.66}, "sites": [["Cu", "2a", 0, 0, 0], ["Cu", "2d", 0.5, 0, 0.5], ["P", "4e", 0.1395, 0.1775, 0.6878], ["O", "4e", 0.1322, 0.1408, 0.2069], ["O", "4e", 0.1742, 0.6263, 0.9908], ["O", "4e", 0.2056, 0.1122, 0.889], ["O", "4e", 0.4451, 0.1377, 0.6651]], "relaxed_in": "r²SCAN", "starting_structure": "a calculated one from the Materials Project"}, "ground_state": {"method": "r²SCAN", "program": "dft", "energy_above_hull_meV_per_atom": 89, "magnetic_order": "none"}, "notes_on_the_results": {"notes": ["The shift to HSE06's gap, of 1.22 eV, is probably set by d or f levels. It would then be false for the other transitions, and this spectrum far from the real one.", "Every transition is moved up by 1.22 eV, which makes the least direct gap 1.82 eV, as in HSE06. The band gap in HSE06 is 1.66 eV, and without phonons nothing is absorbed between the two.", "The transition across r²SCAN's least direct gap, at a point near k = (0.37, 0, 0.18), is weak: its Kane energy 2|p|²/m is 0.03 eV, as a mean over polarisations. No transition at that point up to 3.0 eV higher has a mean Kane energy of 1 eV.", "The polarisations' onsets lie close together: their spread, from where one reaches 1 per μm to where all do, is 0.07 eV.", "Up to 9 eV, the mean ε₂, smoothed by 0.1 eV, has peaks of 12 at 2.7 eV and 0.93 at 7.9 eV.", "Light of 589 nm lies above the direct gap, so the index there is the real part of a complex one, which we haven't tested and which can change fast with the wavelength. The mean index doesn't rise from 656 nm to 486, where it is 3.55 and 3.31, so it has no Abbe number.", "Sunlight (AM1.5G) offers 23.7 mA/cm² above the band gap of 1.66 eV, of which a film 500 nm thick on a mirror, with no reflection at its front, absorbs 18.8 by direct transitions. With only the radiative loss of a perfect absorber with that gap, a film's efficiency would be 23.5%. That is as uncertain as the absorption near the edge.", "The shift exceeds the gap that it corrects, so the strength of the absorption near the edge is uncertain. Local fields, which are strong in a molecule or a molecular ion, would lower the index most along its bonds, and can halve the birefringence.", "If this gap lies between the filled and the empty d levels of Cu, HSE06 may overstate it, since in pyrite it sets such levels over 1 eV farther apart than GW does (Zhang and Jiang, 2021, Front. Chem. 9, 747972). The onsets would then be too high, and the index too low.", "In hindsight, the test on AgO probably shows no error of HSE06's.", "The remaining notes are on the crystal's structure and ground state.", "Another structure of this formula, one built by analogy with a form of AuPO₄, in space group C2/c, lies 15 meV per atom below the crystal.", "In r²SCAN, a gap as narrow as this crystal's is often half the real one, or less."], "on_the_method": {"known_error": "In our test on pyrite, in which so large a shift was set by d levels, this method put the edge of absorption over 1 eV too high."}}, "run_times": {"this_property": ["HSE06 single point with band energies (24 atoms, 72 k-points, bands at 5 k-points): 61 s on 16 vCPUs (Intel Xeon).", "r²SCAN single point with independent-particle optics (24 atoms, 120 k-points, 60-point k-mesh for the optics, 159 bands, k·p interpolation between the k-points): 42 s on 16 vCPUs (Intel Xeon).", "r²SCAN single point with independent-particle optics (24 atoms, 120 k-points, 1 k-point for the optics, 30 empty bands): 16 s on 16 vCPUs (AMD EPYC).", "Together these used 32 vCPU-minutes."]}}